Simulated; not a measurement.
{"formula": "CrPt2Cu", "space_group": "P4/mmm", "property": "plasma frequency and Fermi velocity", "method": {"name": "r²SCAN", "program": "The DFT code and BoltzTraP2 26.3.1", "known_error": "In our tests on 28 metals, its plasma frequencies missed the measured ones by 13% in the median and were mostly too high, most of all in the magnets Fe and FeSn, at 1.7 and 2.6 times the measured."}, "notes": ["BoltzTraP2 interpolated the bands from 810 irreducible k-points. The sums over the Fermi surface are at 300 K, without spin–orbit coupling. The plasma frequency is Drude's, unscreened. All electrons are taken to have one mean free path λ, which isn't calculated. Correlations that make electrons heavier are left out.", "These are the figures of the magnetic order that is given, and can change much with that order.", "The remaining notes are on the crystal's structure and ground state.", "r²SCAN puts the magnetic metals Cr, Fe and Co too low in energy beside many of their compounds, so one that has been made can seem unstable, most of all where that element is among its competing phases.", "r²SCAN can give a metal moments that are too large, or that the real one lacks, and can choose the wrong order."], "structure": {"cell": {"a": 3.908, "c": 3.659}, "sites": [["Cr", "1a", 0, 0, 0], ["Pt", "2e", 0, 0.5, 0.5], ["Cu", "1c", 0.5, 0.5, 0]], "relaxed_in": "r²SCAN", "starting_structure": "a calculated one from the Alexandria database"}, "values": {"plasma_frequency_eV": 5.03, "rms_fermi_velocity_1e5_m_per_s": 5.6, "resistivity_times_mean_free_path_1e-16_ohm_m2": 11.9, "lowest_plasma_frequency_eV": 4.69, "highest_plasma_frequency_eV": 5.19, "resistivity_times_mean_free_path_along_best_axis_1e-16_ohm_m2": 11.5, "resistivity_times_mean_free_path_along_worst_axis_1e-16_ohm_m2": 12.9, "spin_polarisation_of_current_percent": 40}, "ground_state": {"method": "r²SCAN", "program": "dft", "energy_above_hull_meV_per_atom": 20, "magnetic_order": "ferromagnetic"}, "notes_on_the_results": {"notes": ["The plasma frequency is 5.19 eV in the ab plane and 4.69 along c, with a root mean square of 5.03.", "The resistivity times λ is 11.5 × 10⁻¹⁶ Ω m² in the ab plane and 12.9 along c, with a harmonic mean of 11.9.", "The mean plasma frequency is 4.20 eV for the majority spin and 2.76 eV for the minority spin, which add in squares. In these sums the two spins have 0.37 and 0.07 states per eV and atom, with root-mean-square velocities of 5.08 and 7.90 × 10⁵ m/s. With one relaxation time, the current's spin polarisation is 40%, in favour of the majority spin."]}, "run_times": {"this_property": ["r²SCAN single point with band energies, 5 runs (4 atoms, 3,718 k-points, spin-polarised): from 12 s (bands at 135 k-points) to 13 s (bands at 320 k-points) on 16 vCPUs (AMD EPYC), summing to 63 s.", "BoltzTraP2, band interpolation and Boltzmann transport, 3 runs (4 atoms, 10 bands): from 21 s (322 irreducible k-points) to 30 s (810 irreducible k-points) on 4 vCPUs (Intel Xeon), summing to 73 s.", "Together these used 22 vCPU-minutes."]}}